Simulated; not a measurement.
{"formula": "Cs2ZnSe2", "space_group": "Ibam", "property": "relaxed structure and formation energy", "method": {"name": "r²SCAN+rVV10", "program": "dft"}, "notes": ["A learned potential took the relaxation's first steps, and DFT finished it. No distortion of lower symmetry was looked for, except any that an order of spins or orbitals brings, so the crystal may be unstable against one.", "The hull is built from a list of measured and predicted phases of these elements, in the same method. Most of those were relaxed by a learned potential and then loosely by DFT, which in a few left the potential's cell as it was.", "The formation energy is relative to bcc Cs, hcp Zn and trigonal Se.", "Our list of phases has no other structure of this formula, so none was compared.", "The gap in r²SCAN+rVV10 is typically 20 to 30% too narrow, by our tests."], "structure": {"cell": {"a": 7.386, "b": 14.281, "c": 6.619}, "sites": [["Cs", "8j", 0.1689, 0.3527, 0], ["Zn", "4a", 0, 0, 0.25], ["Se", "8j", 0.1747, 0.0953, 0]], "relaxed_in": "r²SCAN+rVV10", "before_relaxation": {"source": "a calculated one, made by putting other elements into a structure from the Materials Project or the Crystallography Open Database and relaxing it with the learned potential PET-OMat", "space_group": "Ibam", "cell": {"a": 7.521, "b": 14.534, "c": 6.783}, "sites": [["Cs", "8j", 0.1742, 0.3542, 0], ["Zn", "4a", 0, 0, 0.25], ["Se", "8j", 0.1727, 0.095, 0]]}}, "values": {"formation_energy_eV_per_atom": -1.257, "energy_above_hull_meV_per_atom": 0, "cohesive_energy_eV_per_atom": 2.99, "band_gap_eV": 2.76, "gap_is_direct": false, "least_direct_gap_eV": 2.87, "density_g_per_cm3": 4.65, "volume_Å3_per_atom": 34.91, "magnetic_order": "none", "dimensions_of_bonding": 3, "is_polar": false, "nearest_neighbours_Å": {"Zn–Se": 2.5, "Cs–Se": 3.58}, "neighbours": {"Cs": "6 Se at 3.58 to 3.81 Å and 2 Zn at 3.63 Å", "Zn": "4 Se at 2.50 Å [ZnSe₄ tetrahedron, angles 97 to 118°]", "Se": "2 Zn at 2.50 Å (83° apart) and 6 Cs at 3.58 to 3.81 Å"}, "shortest_distances_of_other_pairs_Å": {"Zn–Zn": 3.31}, "lowest_mixture_of_other_formulas": [{"formula": "Cs2Zn3Se4", "space_group": "Ibam", "share_of_atoms": 0.6, "formation_energy_eV_per_atom": -1.108, "structure_is_by_analogy": true}, {"formula": "Cs2Se", "space_group": "Pnma", "share_of_atoms": 0.4, "formation_energy_eV_per_atom": -1.319, "structure_is_from": "the Materials Project"}], "energy_above_that_mixture_meV_per_atom": -65}, "notes_on_the_results": {"notes": ["Through its 4 Se, Zn shares edges with 2 Zn. That count leaves out Cs.", "The relaxed crystal is itself among the listed phases, one built by analogy with a form of K₂ZnSe₂.", "No moments survive from a start with parallel spins.", "The band gap is indirect, from a point near k = (0, 0.85, 0.27) to Γ. The least direct gap lies at Γ. Here k is in the reciprocal axes of the conventional cell."], "on_the_method": {"known_error": "On compounds with a large volume per atom in our tests, it missed measured formation enthalpies by 0.06 eV per atom and volumes by 1.7% on average. Its competing phases and elements may have used any of our builds. Put on one zero, their energies agreed within 0.13 meV per atom in nine of ten, but about one magnetic run in fifty ended in another state."}}, "run_times": {"relaxation_and_ground_state": ["The learned potential PET-MAD, first guess at the structure, which DFT may not use (10 atoms): 11 s on 4 vCPUs (AMD EPYC).", "r²SCAN+rVV10 single point, 2 runs (10 atoms): 9 s (32 k-points, spin-polarised) and 17 s (120 k-points) on 4 vCPUs.", "r²SCAN+rVV10 relaxation (10 atoms, 32 k-points, 6 steps): 32 s on 4 vCPUs (Intel Xeon Platinum 8488C).", "r²SCAN+rVV10 single point with band energies, 3 runs (10 atoms, 32 k-points): from 12 s (bands at 10 k-points) to 32 s (bands at 61 k-points) on 4 vCPUs (Intel Xeon), summing to 59 s.", "Together these used 8.5 vCPU-minutes."]}}